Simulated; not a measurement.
{"formula": "Pd3VSe4", "space_group": "P-43m", "property": "magnetocrystalline anisotropy and orbital moments", "method": {"name": "r²SCAN with spin–orbit coupling, by second variation with a local stand-in for r²SCAN's exchange–correlation kernel in the spins' response", "program": "dft", "known_error": "We haven't tested its orbital moments against measurements."}, "notes": ["Orbital moments are means over a site's atoms, within atomic spheres, in second variation, and positive where parallel to the atom's spin.", "The finest k-mesh has 256 points, with 113 empty bands and a smearing of 0.1 eV.", "The remaining notes are on the crystal's structure and ground state.", "Without a U, r²SCAN+rVV10 can turn an insulating sulfide or selenide with moments into a metal, as r²SCAN did GaV₄S₈ in our tests, though most such metals had no gap in HSE06 either."], "caution": "The crystal's structure or ground state is in some doubt; see the notes after the results.", "structure": {"cell": {"a": 5.781}, "sites": [["Pd", "3c", 0, 0.5, 0.5], ["V", "1b", 0.5, 0.5, 0.5], ["Se", "4e", 0.2635, 0.2635, 0.2635]], "relaxed_in": "r²SCAN+rVV10", "starting_structure": "a calculated one from the Alexandria database"}, "values": {"anisotropy_constant_MJ_per_m3": null, "orbital_moments_μB": {"spins along a": {"Pd": 0.008}}}, "ground_state": {"method": "r²SCAN+rVV10", "program": "dft", "energy_above_hull_meV_per_atom": 149, "magnetic_order": "ferromagnetic"}, "notes_on_the_results": {"notes": ["Spin–orbit coupling is added to the collinear state by second variation. In r²SCAN the spin moments within atomic spheres are Pd 0.07, V 0.25 μB.", "The crystal and its order are cubic, so to second order in the coupling no direction is favoured. The fourth-order constant that is left isn't calculated. In a metal it is usually some hundredths of a MJ/m³, but can be much more where an atom has a large orbital moment.", "The remaining notes are on the crystal's structure and ground state.", "DFT often gives a metal weak moments that the real one lacks, so this one's may not be real."]}, "run_times": {"this_property": ["r²SCAN single point with force-theorem magnetic anisotropy, 2 runs (8 atoms, 256 k-points, spin-polarised): 1.8 min each on 4 vCPUs (AMD EPYC)."]}}